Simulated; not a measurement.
{"formula": "SrCa3Al8", "space_group": "R3m", "property": "Bader charges", "method": {"name": "r²SCAN, with Bader's analysis of the density", "program": "our DFT code", "known_error": "In our tests on over 100 crystals, our DFT code's and VASP's mean charges of an element differed by 0.01 e in the median, and by about 0.3 e at most, in perchlorates, where our DFT code's match a calculation with all the electrons."}, "notes": ["A Bader charge is not an oxidation state: in a salt it's usually smaller, and in an alloy it also counts how the atoms share the space.", "Our own script averages the atoms' charges, and gives any maximum of the density on a bond between two like atoms of a non-metal or metalloid to those atoms.", "Electrons between the atoms, as in an electride, count as an atom's unless the density has a maximum there."], "structure": {"cell": {"a": 5.697, "c": 27.899}, "sites": [["Sr", "3a", 0, 0, 0], ["Ca", "3a", 0, 0, 0.1255], ["Ca", "3a", 0, 0, 0.5001], ["Ca", "3a", 0, 0, 0.6243], ["Al", "3a", 0, 0, 0.3124], ["Al", "3a", 0, 0, 0.8125], ["Al", "9b", 0.1663, 0.8337, 0.3971], ["Al", "9b", 0.1672, 0.8328, 0.8946]], "relaxed_in": "r²SCAN", "starting_structure": "a calculated one from the Alexandria database"}, "values": {"mean_charges_e": {"Sr": 1.18, "Ca": 1.28, "Al": -0.63}, "mean_basin_volumes_Å3": {"Sr": 19.0, "Ca": 14.8, "Al": 24.8}}, "ground_state": {"method": "r²SCAN", "program": "our DFT code", "energy_above_hull_meV_per_atom": 11, "magnetic_order": "none"}, "run_times": {"this_property": ["Our DFT code, r²SCAN single point with Bader charges (12 atoms, 392 k-points): 23 s on 4 vCPUs (AMD EPYC)."]}}